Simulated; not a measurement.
{"formula": "TaO2F", "space_group": "Cc", "property": "electronic permittivity and Born charges", "method": {"name": "HSE06 perturbation theory, with the ions held, on the structure from r²SCAN", "program": "dft", "known_error": "In our tests of HSE06 on 19 crystals without moments, the electronic permittivity was typically 2% from the measured one, and at worst 35% too low."}, "notes": ["The indices and the reflectance, at normal incidence, hold well below the gap and above the vibrations, and the polarisability is by Clausius and Mossotti's relation. A single permittivity is a mean over directions, and the single index and the reflectance follow from the mean electronic permittivity. The principal indices are listed lowest first, and the birefringence is their spread.", "Tensors have x along a and y in the plane of a and b, and a Born tensor is that of the atom at its site's listed position, with a row for each direction of the field. An element's sites are numbered in the structure's order.", "The structure's stability wasn't tested in HSE06.", "The values leave out spin–orbit coupling.", "The remaining notes are on the crystal's structure and ground state.", "In a wide-gap oxide of Ti, V, Nb, Ta, Mo or W, the gap in r²SCAN is typically 0 to 15% below the measured edge of absorption, by our tests.", "With spin–orbit coupling a gap in r²SCAN is usually too narrow, so it needn't be nearer the real one than the gap without."], "caution": "Some of these results are doubtful; see the notes after them.", "structure": {"cell": {"a": 9.372, "b": 5.57, "c": 5.584, "beta": 125.79}, "sites": [["Ta", "4a", 0, 0.2211, 0], ["O", "4a", 0.021, 0.0282, 0.7478], ["O", "4a", 0.2474, 0.2922, 0.2594], ["F", "4a", 0.4743, 0.0235, 0.7544]], "relaxed_in": "r²SCAN", "starting_structure": "a guess, made by putting other elements into another crystal's structure, and relaxing or resizing it with learned potentials"}, "values": {"electronic_permittivity": 3.67, "refractive_index": 1.92, "principal_refractive_indices": [1.766, 1.886, 2.082], "birefringence": 0.316, "reflectance_below_the_gap": 0.099, "electronic_polarisability_Å3_per_formula_unit": 6.64, "electronic_permittivity_tensor": [[4.04, 0, 0.38], [0, 3.12, 0], [0.38, 0, 3.85]], "born_charges_e": [{"site": "Ta", "mean": 7.58, "tensor": [[8.45, 0.9, 0.85], [-0.47, 6.25, 0.04], [0.86, 0.05, 8.04]]}, {"site": "O1", "mean": -2.85, "tensor": [[-2.31, 1.74, 1.56], [1.38, -2.91, -1.92], [1.55, -2.42, -3.33]]}, {"site": "O2", "mean": -3.13, "tensor": [[-4.93, -0.48, -2.82], [-0.96, -1.22, -0.72], [-2.82, -0.36, -3.23]]}, {"site": "F", "mean": -1.61, "tensor": [[-1.21, -0.68, 0.41], [-0.73, -2.13, 1.04], [0.41, 0.96, -1.48]]}]}, "ground_state": {"method": "r²SCAN", "program": "dft", "energy_above_hull_meV_per_atom": 38, "magnetic_order": "none"}, "notes_on_the_results": {"notes": ["Those differ slightly, which adds to the error of any difference between the runs, and can by itself fail a check.", "The field's first k-mesh was too coarse, so HSE06's response is from a finer one.", "The remaining notes are on the crystal's structure and ground state.", "The crystal lies 38 meV per atom above another structure of this formula, one from our own calculations in space group P3_121."]}, "run_times": {"this_property": ["HSE06 single point (8 atoms, 24 k-points): 6 s on 16 vCPUs (Intel Xeon).", "HSE06 DFPT permittivity and Born charges with their ground state (8 atoms, 24 k-points): 2.0 min on 16 vCPUs (Intel Xeon).", "HSE06 DFPT permittivity and Born charges with their ground state (8 atoms, 75 k-points, further k-points of its own for the field's response): 44 s on 16 vCPUs (Intel Xeon).", "Together these used 45 vCPU-minutes."]}}